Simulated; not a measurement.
{"formula": "Ce2(C3H2O6)3·6H2O", "space_group": "R32", "property": "refractive index and optical absorption", "method": {"name": "r²SCAN+rVV10 by independent particles, moved to HSE06's gap, without excitons, local fields, phonons or spin–orbit coupling", "program": "dft", "known_error": "We have no test on magnets, and in our tests on 54 other crystals with direct gaps over 1.2 eV, it missed the refractive index measured below the gap by 3% on average."}, "notes": ["Spin–orbit coupling, which is left out, splits a partly filled f shell, and may change the gap and this spectrum markedly.", "The onsets share the error of HSE06's gap. We have no test on such magnets, and in our tests on 44 magnetic insulators of 3d metals HSE06 missed the measured gap by 0.7 eV on average.", "The remaining notes are on the crystal's structure and ground state.", "r²SCAN leaves the 4f electron of trivalent Ce at the Fermi level, which can make an insulator a metal. A partly filled 4f shell has several states in r²SCAN, and a calculation can end in one that is up to 0.1 eV per atom above the lowest.", "r²SCAN+rVV10 can choose the wrong magnetic order, or give one to a crystal that really has none."], "caution": "Some of these results are doubtful; see the notes after them.", "values": {"refractive_index_at_long_wavelengths": 1.51, "electronic_permittivity": 2.27, "refractive_index_at_589_nm": 1.52, "refractive_index_at_589_nm_by_polarisation": {"across c": 1.53, "along c": 1.49}, "birefringence_at_long_wavelengths": 0.035, "birefringence_at_589_nm": 0.037, "abbe_number": 71, "onset_of_direct_absorption_at_1_per_μm_eV": 4.49, "onset_above_band_gap_eV": 0.49, "onset_of_direct_absorption_at_10_per_μm_eV": 7.49, "direct_absorption_at_589_nm_per_μm": 0, "efficiency_of_an_ideal_solar_cell_0.5_μm_thick_by_direct_absorption_percent": 0.0}, "structure": {"cell": {"a": 9.699, "c": 20.828}, "sites": [["Ce", "6c", 0, 0, 0.2284], ["H", "18f", 0.0243, 0.8326, 0.6466], ["H", "18f", 0.0922, 0.8434, 0.8749], ["H", "18f", 0.0712, 0.5715, 0.785], ["C", "9d", 0.4625, 0, 0], ["C", "18f", 0.0198, 0.3082, 0.3923], ["O", "18f", 0.0084, 0.8267, 0.1451], ["O", "18f", 0.0356, 0.2744, 0.7606], ["O", "18f", 0.0568, 0.492, 0.2674], ["O", "18f", 0.058, 0.8577, 0.3187]], "relaxed_in": "r²SCAN+rVV10", "starting_structure": "a measured one from the Crystallography Open Database"}, "ground_state": {"method": "r²SCAN+rVV10", "program": "dft", "energy_above_hull_meV_per_atom": 72, "magnetic_order": "antiferromagnetic", "kind_of_order_is_decided_in_this_method": false}, "notes_on_the_results": {"notes": ["Every transition is moved up by 2.89 eV, which makes the least direct gap 4.00 eV, as in HSE06. That is also its band gap.", "The transition across r²SCAN+rVV10's least direct gap, at Γ, is forbidden or nearly so: its Kane energy 2|p|²/m is under 0.01 eV. No transition at that point up to 3.0 eV higher has a mean Kane energy of 1 eV.", "Direct absorption that is under 1 per μm, but can still matter in a thick piece, begins at the least direct gap of 4.00 eV.", "The polarisations' onsets lie close together: their spread, from where one reaches 1 per μm to where all do, is 0.03 eV.", "Up to 11 eV, the mean ε₂, smoothed, has peaks of 0.23 at 4.6 eV, 0.48 at 7.6 eV, 2.1 at 9.1 eV and 2.2 at 10.6 eV.", "The shift exceeds the gap that it corrects, so the strength of the absorption near the edge is uncertain. Where that absorption is strong, the index is uncertain too, even at long wavelengths. In a magnet one shift for all transitions is crude, and those within an ion's own shell, which colour many such crystals, are missing. Local fields would lower the index and the absorption most for light polarised perpendicular to its layers. In our tests on four layered semiconductors, that index less the one within the layers was 0.2 to 0.6 too high, so a large birefringence may be half the real one, and a small one many times too small or of the wrong sign. r²SCAN+rVV10 misplaces the f levels of Ce, so the transitions from or to them are unreliable.", "The remaining notes are on the crystal's structure and ground state.", "The magnetic order is undecided, since the states that were compared may fill their orbitals differently.", "Beside the open 4f shell of trivalent Ce, the gap in r²SCAN+rVV10 usually opens at the 4f levels, and one of this size was typically a third of HSE06's in our tests."]}, "run_times": {"this_property": ["HSE06 single point with band energies, with its SCF unconverged (53 atoms, 16 k-points, bands at 2 k-points, spin-polarised): 89 s on 16 vCPUs (AMD EPYC).", "HSE06 single point with band energies (53 atoms, 16 k-points, bands at 2 k-points, spin-polarised): 13 min on 16 vCPUs (AMD EPYC).", "r²SCAN+rVV10 single point with independent-particle optics, 2 runs (53 atoms, 80 k-points, spin-polarised): 4.0 min (1 k-point for the optics, 88 empty bands) and 42 min (157 empty bands) on 16 vCPUs (AMD EPYC).", "Together these used 16 vCPU-hours."]}}